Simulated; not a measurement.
{"title": "H₂O₂ breaking the Si–Si back bond of (*Si)₃SiH, on Si(111), with one H on each top Si atom", "sort": "cleavage of a back bond", "process": "chemical etching, by neutral molecules or atoms in a vacuum, with no ions, light or solvent", "equation": "(*Si)₃SiH + H₂O₂(g) → (*Si)₂SiH(OH) + *Si(OH)", "notation": "A star marks an atom that is bound to the rest of the solid, a dot a dangling bond, and (g) one molecule or atom in the gas.", "surface": "Si(111), with one H on each top Si atom.", "molecules": ["H₂O₂, hydrogen peroxide"], "series": [{"series": "A molecule breaks one of a surface atom's bonds (the proton's relay: none; the surface: Si(111), with one H on each top Si atom; the site: 1; the bond: to *Si (a back bond); the atom's end groups: H; the atom's bonds to the solid: 3)", "what_changes": "the etchant", "here": "H₂O₂"}, {"series": "A molecule breaks one of a surface atom's bonds (the etchant: H₂O₂; the proton's relay: none; the surface: Si(111), with one H on each top Si atom; the site: 1; the bond: to *Si (a back bond); the atom's bonds to the solid: 3)", "what_changes": "the atom's end groups", "here": "H"}, {"series": "A molecule breaks one of a surface atom's bonds (the etchant: H₂O₂; the proton's relay: none; the atom's end groups: H; the atom's bonds to the solid: 3; the kind of bond: one to the solid)", "what_changes": "the surface and its site, and where an atom has unlike bonds the one that breaks", "here": "Si(111), with one H on each top Si atom; site 1; (*Si)₃SiH; bond to *Si (a back bond)"}], "method": {"slab": "The slab was cut from the bulk crystal, with 3 bilayers and an H-capped back. The lowest bilayer and its H are held. For this record DFT relaxed all but the 27 held atoms of the slab's 72 (Si₅₄H₁₈), in a periodic cell of 11.53 by 11.53 Å at 120° (1.15 nm²) that is 25 Å high.", "dft": "Plane-wave PAW DFT, with a cutoff of 540 eV (around which the plane waves fade out), a 2×2 mesh of k-points shifted from Γ by 0.5 and 0.5 of a step, Gaussian smearing of 0.01 eV and a dipole correction. Each gas is one molecule in a box, at the same cutoff. Structures were converged on r²SCAN+rVV10's own forces, to 0.03 eV/Å unless a doubt says otherwise, by our optimiser, in which a learned potential only chooses the next point. Each energy is then a single point with a search for lower electronic states, magnetic ones included. The values in HSE06-D3(BJ), rev-vdW-DF2, RPBE and ωB97M-V are such single points on r²SCAN+rVV10's structures, and not those methods' own minima or saddles. RPBE has no dispersion term, so can put a state that dispersion binds, as it does a large adsorbed molecule, far too high. The values on a finer k-mesh are single points on the same structures.", "search": "Paths were searched with the potential PET-MAD (PET-MAD-S 1.6, learned from r²SCAN without spin), with D3(BJ) added. From 3 choices of reacting atoms it relaxed 112 poses with the bonds half made, tried to climb from 16 of them to saddles, and drove the bonds from 26 other starts, and found 3 paths, repeats included. 3 of the lowest paths were then tried in DFT. A path, or another reaction altogether, may exist. Beside those counts, a second search from 40 new starts, with another learned potential, offered DFT no further path. Paths that begin after some other reaction were refused. That was so for 5 of the first search's tries, so another reaction may come first. Products with no other broken bond were also sought from every side of the bond. In a further try DFT started again from 1 saddle of earlier searches, with the product at any like bond now counting. Of 1 start, none gave the step's new bonds with no other change, and 1 took the etchant to another atom or bond.", "zero_point_terms": "They are harmonic, from the vibrations of 14 atoms at and around the reacting bonds, with all the others held.", "warnings": "The optimiser's points go through the program's interface for dynamics, which can warn of a trajectory's energy whenever the search jumps to an unrelated structure. A real change of electronic state at a given structure shows against its single point, and is then listed as a doubt."}, "known_errors": ["Where 17 saddles from the same search were set against experiments, mostly for small molecules on silicon and metals, r²SCAN+rVV10's energy from the gas was off by 0.38 eV on average (70% of their mean size), and too low in 16. Against seven measured activation energies of eliminations from silanes, halodisilanes and germanes in the gas, r²SCAN+rVV10 with zero-point terms was off by 0.18 eV on average (8%), and missed our mark on the changes between like reactions (0.28 eV off, or about 100% of their mean size). On those molecules ωB97M-V (7%) and CCSD(T) (5%) met our marks. The highest step of one atom's removal didn't predict the measured activation energies of eight whole etches of Si and SiO₂, and missed our mark. Three of those, all by halogens or their atoms, had a stage for which no path to a stable product was found, and the other five were off by 0.8 eV on average (about 80%).", "In a random 44 steps with a whole barrier, a harder search from another seed moved that by a mean 0.04 eV (3%), and lowered no highest saddle by over 0.05 eV, but in two it found only a barrier 0.3 or 0.5 eV (5 or 48%) higher. Of eight with a partial or stray path, it lowered one by 1.05 eV (75% of those barriers' mean). Of 11 with no barrier, it gave a saddle in one. ", "Energies are electronic ones, extrapolated to no smearing, with no zero-point, thermal or entropy terms and no spin–orbit coupling. They hold for this slab and coverage, and the slab's size wasn't varied for this case."], "doubts": ["In this step both of the molecule's halves form new bonds. A step in which one atom is taken and the rest escapes as a radical wasn't searched, and may be easier."], "reacting_bonds": {"mechanism_searched": "The reacting Si atom gains OH, and the Si atom from which it parts gains OH.", "where_the_product's_search_began": "directly", "bonds_to_form": ["Si46–O73", "Si45–O74"], "bonds_to_break": ["O73–O74", "Si46–Si45"]}, "outcome": "No path for this step was found, so the barrier is unknown. The search ended thus: “It reacted in another way first.” The product is the lowest that a separate search with the potential found, relaxed by DFT. But a freer search for the etchant's first reaction there, which has a record of its own, did find a path on which this bond parts.", "values": [{"quantity": "barrier", "definition": "No path was found.", "eV": null}, {"quantity": "adsorption energy", "definition": "The energy of the adsorbed complex less that of the reactants apart. It's negative where the gas binds, before it reacts. Only places near the reacting sites were searched.", "eV": {"r²SCAN+rVV10": -0.2, "HSE06-D3(BJ)": -0.17, "rev-vdW-DF2": -0.17, "RPBE": 0.16, "ωB97M-V": -0.2, "r²SCAN+rVV10 on a finer k-mesh": -0.2}, "agreement": "The slab's 4 methods with dispersion agree on the sign, and span 0.03 eV, or 15% of r²SCAN+rVV10's value. RPBE, without dispersion, has the opposite sign to r²SCAN+rVV10.", "zero_point_term_to_add_eV": {"r²SCAN+rVV10": 0.04}}, {"quantity": "reaction energy", "definition": "The energy of the surface after the step less that of the reactants apart. It's negative where the step releases energy.", "eV": {"r²SCAN+rVV10": -3.51, "HSE06-D3(BJ)": -3.37, "rev-vdW-DF2": -3.22, "RPBE": -2.43, "ωB97M-V": -3.61, "r²SCAN+rVV10 on a finer k-mesh": -3.51}, "agreement": "The slab's 4 methods with dispersion agree on the sign, and span 0.39 eV, or 11% of r²SCAN+rVV10's value. RPBE, without dispersion, has the same sign as r²SCAN+rVV10.", "zero_point_term_to_add_eV": {"r²SCAN+rVV10": 0.08}}], "states": {"about": "All of these are r²SCAN+rVV10's, unless a key names another method. An atom's number is its place in the cell, and a bonded neighbour is any atom within about 1.3 times the sum of the covalent radii, which at a saddle can be a mere contact. Energies count from the surface before the step, with any arriving gas far away. Stiff vibrations are the harmonic ones above 1300 cm⁻¹, of the atoms around the reacting bonds alone. Bader's charges are left out where their basins were doubtful, and on a slab with covalent bonds between like atoms, where their signs can mislead. Löwdin's are on another scale, and are too positive by the electrons that their orbitals miss, as their mean shows. A slab's gap and edges are those of the whole thin slab at its k-points, surface states and underside included, so they aren't the material's own. Those points omit Γ, so they can overstate even the slab's gap, and serve only to compare states. Where a molecule has no bound empty level, its LUMO is a state of its box. The dipole is the whole cell's, and is positive where its positive end is on top.", "in_order": [{"state": "the surface before the step", "is": "a minimum", "lengths_Å": {"Si46–Si45": 2.34}, "stiff_vibrations_per_cm": [2143, 2145, 2150], "bonded_neighbours_Å": {"Si45": "Si46 2.34, Si54 2.35, Si48 2.35, Si30 2.35", "Si46": "H64 1.49, Si45 2.34, Si37 2.35, Si43 2.35"}, "loewdin_charges_e": {"Si45": 0.02, "Si46": 0.15, "mean of all atoms": 0.04}, "gap_eV": {"r²SCAN+rVV10": 1.42, "HSE06-D3(BJ)": 1.85}, "band_edges_from_the_vacuum_eV": {"r²SCAN+rVV10": {"highest_filled": -5.04, "lowest_empty": -3.62}, "HSE06-D3(BJ)": {"highest_filled": -5.27, "lowest_empty": -3.42}}, "dipole_e_Å": 0.0}, {"state": "the arriving gas", "is": "a molecule of H₂O₂", "lengths_Å": {"O73–O74": 1.45}, "stiff_vibrations_per_cm": [1335, 1441, 3755, 3759], "bonded_neighbours_Å": {"O73": "H75 0.97, O74 1.45", "O74": "H76 0.97, O73 1.45"}, "loewdin_charges_e": {"O73": -0.36, "O74": -0.36, "mean of all atoms": 0.04}, "homo_lumo_gap_eV": {"r²SCAN+rVV10": 5.96, "HSE06-D3(BJ)": 7.36}}, {"state": "the adsorbed complex", "is": "a minimum off the path, the lowest that was found with the gas whole, which may lie at another site", "energy_eV": -0.2, "lengths_Å": {"O73–O74": 1.45, "H76–H68": 1.87, "O73–H65": 2.5}, "stiff_vibrations_per_cm": [1346, 1413, 2144, 2146, 2194, 3644, 3731], "bonded_neighbours_Å": {"H65": "Si47 1.49", "H68": "Si50 1.50", "O73": "H75 0.97, O74 1.45", "O74": "H76 0.97, O73 1.45", "H76": "O74 0.97"}, "loewdin_charges_e": {"H65": -0.06, "H68": -0.09, "O73": -0.36, "O74": -0.34, "H76": 0.42, "mean of all atoms": 0.04}, "gap_eV": {"r²SCAN+rVV10": 1.42, "HSE06-D3(BJ)": 1.85}, "dipole_e_Å": -0.02}, {"state": "the surface after the step", "is": "a minimum", "energy_eV": -3.51, "lengths_Å": {"Si46–O73": 1.69, "Si45–O74": 1.73, "O73–O74": 2.29, "Si46–Si45": 3.51}, "stiff_vibrations_per_cm": [1889, 2121, 2125, 3635, 3870], "bonded_neighbours_Å": {"Si45": "O74 1.73, Si54 2.31, Si48 2.31, Si30 2.35", "Si46": "H64 1.54, O73 1.69, O74 1.92, Si37 2.36, Si43 2.36", "O73": "H75 0.96, Si46 1.69", "O74": "H76 0.97, Si45 1.73, Si46 1.92"}, "loewdin_charges_e": {"Si45": 0.5, "Si46": 0.84, "O73": -0.77, "O74": -0.68, "mean of all atoms": 0.04}, "gap_eV": {"r²SCAN+rVV10": 1.52, "HSE06-D3(BJ)": 1.95}, "band_edges_from_the_vacuum_eV": {"r²SCAN+rVV10": {"highest_filled": -4.91, "lowest_empty": -3.39}, "HSE06-D3(BJ)": {"highest_filled": -5.16, "lowest_empty": -3.21}}, "dipole_e_Å": 0.11, "other_bonds_since_the_reactants": "Si46–O74 formed"}]}, "structures": {"about": "Positions in Å of the reacting groups and the atoms that hold them, with the vacuum along +z. The minima and saddles are r²SCAN+rVV10's. The slab is periodic in its plane, so two bonded atoms may be printed a cell apart.", "the surface before the step": "Si30 3.85 2.22 11.42; Si37 5.77 5.55 13.77; Si43 1.93 5.55 13.77; Si45 3.85 2.22 13.77; Si46 3.85 4.44 14.53; Si48 5.77 1.11 14.53; Si54 1.93 1.11 14.53; H64 3.85 4.44 16.03", "the surface after the step": "Si30 3.84 2.27 11.42; Si37 5.77 5.57 13.82; Si43 1.92 5.56 13.82; Si45 3.85 1.97 13.75; Si46 3.85 5.19 15.13; Si48 5.81 0.99 14.47; Si54 1.88 0.99 14.47; H64 3.84 6.65 15.62; O73 3.85 4.62 16.72; O74 3.85 3.29 14.86; H75 3.86 5.33 17.37; H76 3.87 2.97 15.78"}, "run_times": ["search for the step's paths with the learned potential PET-MAD and D3(BJ), 2 runs (76 atoms): 2,395 to 4,337 s each on 16 vCPUs (AMD EPYC).", "starts for a second search with the learned potential PET-MAD and D3(BJ), 2 runs (76 atoms): 165 to 280 s each on 8 vCPUs (AMD EPYC).", "searches for saddles and their ends with a learned potential, and not DFT, 2 runs (76 atoms): 181 to 332 s each on one shared H100.", "r²SCAN+rVV10 relaxation, with the learned potential PET-MAD choosing the steps, 10 runs (72 to 76 atoms): 26 to 88 s each on 16 vCPUs (AMD EPYC, Intel Xeon).", "r²SCAN+rVV10 single point, with a search for lower electronic states, 16 runs (72 to 76 atoms): 43 to 209 s each on 16 vCPUs (AMD EPYC, Intel Xeon).", "r²SCAN+rVV10 relaxation of a molecule in the DFT code, with the learned potential PET-MAD choosing the steps (4 atoms): 34 s on 8 vCPUs (Intel Xeon).", "r²SCAN+rVV10 single point of a molecule in the DFT code, with a search for lower electronic states, 2 runs (4 atoms): 22 s each on 8 vCPUs (AMD EPYC).", "r²SCAN+rVV10 search for saddles and their ends in the DFT code, with the learned potential PET-MAD choosing the steps, 2 runs (76 atoms): 1,291 to 3,619 s each on 16 vCPUs (AMD EPYC).", "search for the lowest product with the learned potential PET-MAD and D3(BJ) (76 atoms): 219 s on 16 vCPUs (Intel Xeon).", "rev-vdW-DF2 single point of a molecule in the DFT code, with a search for lower electronic states (4 atoms): 14 s on 8 vCPUs (AMD EPYC).", "RPBE single point of a molecule in the DFT code, with a search for lower electronic states (4 atoms): 11 s on 8 vCPUs (AMD EPYC).", "HSE06-D3(BJ) single point of a molecule in the DFT code, with a search for lower electronic states (4 atoms): 21 s on 8 vCPUs (AMD EPYC).", "ωB97M-V single point of a molecule in the DFT code, with a search for lower electronic states (4 atoms): 61 s on 8 vCPUs (AMD EPYC).", "rev-vdW-DF2 single point, with a search for lower electronic states, 3 runs (72 to 76 atoms): 30 to 37 s each on 16 vCPUs (AMD EPYC).", "RPBE single point, with a search for lower electronic states, 3 runs (72 to 76 atoms): 24 to 29 s each on 16 vCPUs (AMD EPYC).", "HSE06-D3(BJ) single point, with a search for lower electronic states, 3 runs (72 to 76 atoms): 14 to 21 s each on one H200.", "ωB97M-V single point, with a search for lower electronic states, 3 runs (72 to 76 atoms): 35 to 40 s each on one H200.", "r²SCAN+rVV10 force constants by finite differences in the DFT code, 7 runs (72 to 76 atoms): 163 to 730 s each on 16 vCPUs (AMD EPYC, Intel Xeon).", "r²SCAN+rVV10 force constants by finite differences in the DFT code (4 atoms): 80 s on 8 vCPUs (AMD EPYC).", "rev-vdW-DF2 single points on 3 structures in the DFT code, with a search for lower electronic states (76 atoms): 118 s on 16 vCPUs (AMD EPYC).", "RPBE single points on 3 structures in the DFT code, with a search for lower electronic states (76 atoms): 88 s on 16 vCPUs (AMD EPYC).", "HSE06-D3(BJ) single points on 3 structures in the DFT code, with a search for lower electronic states (76 atoms): 42 s on one H200.", "r²SCAN+rVV10 single points on 3 structures in the DFT code, with a search for lower electronic states (76 atoms): 434 s on 16 vCPUs (AMD EPYC).", "single points of a molecule or a capped cluster in HSE06-D3(BJ), ωB97M-V, r²SCAN+rVV10, in a triple-zeta basis, in the DFT code, 4 runs (4 to 27 atoms): 7 to 30 s each on 8 vCPUs (AMD EPYC, Intel Xeon).", "CCSD(T) of a molecule or a capped cluster in a triple-zeta basis, with MP2 in a quadruple-zeta one, in the DFT code (23 atoms): 99 s on 16 vCPUs (AMD EPYC).", "CCSD(T) of a molecule or a capped cluster in a triple-zeta basis, with MP2 in a quadruple-zeta one, in the DFT code (4 atoms): 7 s on 8 vCPUs (AMD EPYC).", "CCSD(T) of a molecule or a capped cluster in a triple-zeta basis, with MP2 in a quadruple-zeta one, in the DFT code, 2 runs (27 atoms): 100 to 159 s each on 32 vCPUs (AMD EPYC).", "search for open lines to the bond with the learned potential PET-MAD and D3(BJ) (76 atoms): 529 s on 16 vCPUs (AMD EPYC).", "r²SCAN+rVV10 search for a direct attack in the DFT code, with the learned potential PET-MAD choosing the steps (76 atoms): 570 s on 16 vCPUs (Intel Xeon).", "search for an intact product with the learned potential PET-MAD and D3(BJ) (76 atoms): 515 s on 16 vCPUs (AMD EPYC)."]}